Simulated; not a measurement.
{"formula": "Sc5Ni2Au", "space_group": "I4/mcm", "property": "magnetic ground state among collinear orders", "method": {"name": "r²SCAN", "program": "dft", "known_error": "On metals with no moment on V to Ni or in an f shell in our tests, it told rightly whether a magnet has a net moment or is an antiferromagnet in 4 of 7, gave moments to 7 of 18 that have no magnetic order, and made weak magnets' moments several times too large. Its competing phases and elements may have used any of our builds. Put on one zero, their energies agreed within 0.13 meV per atom in nine of ten, but about one magnetic run in fifty ended in another state."}, "notes": ["The moments are spins alone, and a site's is that within a sphere whose radius is about 0.4 of its atom's shortest bond.", "A label such as Sc1 counts that element's sites, in the structure's order.", "The values with spin–orbit coupling rest on a further run, with no atom moved and the spins started along c. All the others leave it out.", "The polarisation is averaged over about 0.1 eV."], "caution": "Some of these results are doubtful; see the notes after them.", "values": {"magnetic_order": "ferromagnetic", "kind_of_order_is_decided_in_this_method": true, "net_moment_μB_per_formula_unit": 0.82, "magnetisation_T": 0.063, "site_moments_μB": {"Sc1": 0.16, "Sc2": 0.06}, "spin_polarisation_at_fermi_level_percent": 13, "with_spin_orbit": {"sizes_of_spin_moments_μB": {"Sc": 0.08}, "net_spin_moment_μB_per_formula_unit": 0.87}, "without_it_on_the_same_k_points": {"sizes_of_spin_moments_μB": {"Sc": 0.08}, "net_spin_moment_μB_per_formula_unit": 0.82}, "list_of_orders": [{"order": "parallel spins (0.2 μB on only half of the Sc)", "energy_meV_per_magnetic_atom": -1.8}, {"order": "parallel spins", "energy_meV_per_magnetic_atom": 0}, {"order": "no moments", "energy_meV_per_magnetic_atom": 8.2}]}, "structure": {"cell": {"a": 7.139, "c": 11.95}, "sites": [["Sc", "4c", 0, 0, 0], ["Sc", "16l", 0.161, 0.661, 0.1391], ["Ni", "8h", 0.3713, 0.8713, 0], ["Au", "4a", 0, 0, 0.25]], "relaxed_in": "r²SCAN", "starting_structure": "a calculated one from the Alexandria database"}, "ground_state": {"method": "r²SCAN", "program": "dft", "energy_above_hull_meV_per_atom": 24}, "notes_on_the_results": {"notes": ["By their coarse meshes of k-points, the list's energies can be several meV off.", "DFT often gives a metal weak moments that the real one lacks, so this one's may not be real.", "This is the lowest state found from eight collinear starts. The list's distances and energies, per magnetic atom, are from rougher runs with fewer k-points, on the structure relaxed from parallel spins. With the two compared states relaxed and with the full k-points, the best other state lies 8.3 meV per magnetic atom higher. Most of the moment lies outside the spheres of the atoms that count as magnetic, so these energies aren't couplings between those atoms' spins. The atoms that count as magnetic here are 1/5 of the Sc."]}}